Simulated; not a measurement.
{"formula": "TaPd9In2", "space_group": "P4/mmm", "property": "electric field gradients and quadrupole couplings", "method": {"name": "r²SCAN", "program": "our DFT code", "known_error": "In our tests on 74 crystals, 83 quadrupole couplings of various elements lay typically 10% from the measured ones, and within 25% four times in five, though small ones can be far off."}, "notes": ["The gradients are for atoms at rest. Vzz is the tensor's principal value of largest size. A coupling is the size of eQVzz/h, for the isotope's tabulated quadrupole moment Q (Stone, IAEA, INDC(NDS)-0833, 2021). A site's number counts its element's sites in the structure's order.", "Spin–orbit coupling is left out, which can move the gradients at and beside Ta and In. In our tests it moved some heavy elements' by next to nothing, and Bi's in Bi₂Se₃ by over half.", "At Pd1, Pd2, Pd3 and Pd4, a coarser mesh of k-points may change the gradient by up to a quarter, or by 0.04 × 10²¹ V/m² where it is small."], "caution": "Some of these results are doubtful; see the notes after them.", "structure": {"cell": {"a": 3.963, "c": 12.008}, "sites": [["Ta", "1a", 0, 0, 0], ["Pd", "1c", 0.5, 0.5, 0], ["Pd", "2e", 0, 0.5, 0.5], ["Pd", "2h", 0.5, 0.5, 0.3286], ["Pd", "4i", 0, 0.5, 0.1572], ["In", "2g", 0, 0, 0.3351]], "relaxed_in": "r²SCAN", "starting_structure": "a calculated one from the Alexandria database"}, "values": {"sites": {"Ta": {"Vzz_1e21_V_per_m2": null}, "Pd1": {"Vzz_1e21_V_per_m2": -9.91, "asymmetry": 0.0, "isotope": "105Pd", "quadrupole_coupling_size_MHz": 158, "highest_NQR_line_MHz": 47.5}, "Pd2": {"Vzz_1e21_V_per_m2": -5.58, "asymmetry": 0.25, "isotope": "105Pd", "quadrupole_coupling_size_MHz": 89.1, "highest_NQR_line_MHz": 26.4}, "Pd3": {"Vzz_1e21_V_per_m2": -6.51, "asymmetry": 0.0, "isotope": "105Pd", "quadrupole_coupling_size_MHz": 104, "highest_NQR_line_MHz": 31.2}, "Pd4": {"Vzz_1e21_V_per_m2": -8.71, "asymmetry": 0.26, "isotope": "105Pd", "quadrupole_coupling_size_MHz": 139, "highest_NQR_line_MHz": 41.2}, "In": {"Vzz_1e21_V_per_m2": 0.98, "asymmetry": 0.0, "Vzz_axis": "along c", "isotope": "115In", "quadrupole_coupling_size_MHz": 18.2, "highest_NQR_line_MHz": 3.03}}}, "ground_state": {"method": "r²SCAN", "program": "our DFT code", "energy_above_hull_meV_per_atom": 0, "magnetic_order": "none"}, "notes_on_the_results": {"notes": ["In 10²¹ V/m², Vzz comes out as −0.73 (asymmetry 0.00) at Ta. That isn't given as a value, since it changes much with the k-points.", "By Löwdin's projections, In's p orbital along the axis of Vzz holds 0.69 electrons, and the two across it 0.67 each on average. These counts move charge from anions to cations, so they compare only between sites with like neighbours, and to about 0.03 electron. In our tests an imbalance of under 0.2 electron followed the gradient poorly.", "The gradient at Pd1, Pd2, Pd3 and Pd4 is what is left of large parts that cancel. In our repeats of gradients over 0.3 × 10²¹ V/m² that passed our other checks, our DFT code's and VASP's sizes differed by over a quarter at 3 of 36 sites of Pd and 12 of 55 of Pt."]}, "run_times": {"this_property": ["Our DFT code, r²SCAN single point with electric field gradients (12 atoms, 1,014 k-points): 15 s on 16 vCPUs (AMD EPYC).", "Our DFT code, r²SCAN single point with electric field gradients (12 atoms, 486 k-points): 34 s on 4 vCPUs (AMD EPYC).", "Our DFT code, r²SCAN single point (12 atoms, 486 k-points): 50 s on 4 vCPUs (AMD EPYC).", "Together these used 9.6 vCPU-minutes."]}}